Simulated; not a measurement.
{"formula": "Sc6Sb3TeSe2", "space_group": "C2/m", "property": "Mössbauer parameters", "of": {"nucleus": "121Sb"}, "method": {"name": "r²SCAN", "program": "dft", "known_error": "In our tests its isomer shifts missed 16 measured ones by 0.5 mm/s on average, and its quadrupole couplings missed 83 measured ones of various elements, three of them Sb's, by 10% in the median."}, "notes": ["The parameters are for atoms at rest. Velocities are for the γ ray of 37.13 keV. The coupling is eQVzz, for the ground level's tabulated quadrupole moment Q of −543 mb (Stone, IAEA, INDC(NDS)-0833, 2021). A site's number counts its element's sites in the structure's order.", "The isomer shift is against InSb, from the density at the nucleus by a straight line that is fitted to the measured shifts of 16 sites. In our tests that line put InSb itself at +0.47 mm/s, and not at zero. How well it ranks similar crystals hasn't been tested.", "Spin–orbit coupling is left out, which can move the gradients at and beside Sb and Te. In our tests it moved some heavy elements' by next to nothing, and Bi's in Bi₂Se₃ by over half."], "values": {"sites": {"Sb1": {"isomer_shift_mm_per_s": 1.52, "quadrupole_coupling_mm_per_s": 1.67, "Vzz_1e21_V_per_m2": -3.81, "asymmetry": 0.28, "Vzz_axis": "towards a neighbouring Sc"}, "Sb2": {"isomer_shift_mm_per_s": 1.5, "quadrupole_coupling_mm_per_s": -1.03, "Vzz_1e21_V_per_m2": 2.36, "asymmetry": 0.56, "Vzz_axis": "towards a neighbouring Sc"}}, "mean_isomer_shift_mm_per_s": 1.5}, "structure": {"cell": {"a": 7.051, "b": 12.17, "c": 7.047, "beta": 109.5}, "sites": [["Sc", "4i", 0.2299, 0, 0.7389], ["Sc", "8j", 0.2428, 0.1744, 0.2513], ["Sb", "2a", 0, 0, 0], ["Sb", "4g", 0, 0.3402, 0], ["Te", "2d", 0, 0.5, 0.5], ["Se", "4h", 0, 0.1683, 0.5]], "relaxed_in": "r²SCAN", "starting_structure": "a calculated one from the Alexandria database"}, "ground_state": {"method": "r²SCAN", "program": "dft", "energy_above_hull_meV_per_atom": 46, "magnetic_order": "none"}, "notes_on_the_results": {"notes": ["By Löwdin's projections, Sb1's valence shell holds 1.59 s and 4.11 p electrons, of which the p orbital along the axis of Vzz holds 1.37 electrons, and the two across it 1.37 each on average; Sb2's valence shell holds 1.59 s and 4.10 p electrons, of which the p orbital along the axis of Vzz holds 1.36 electrons, and the two across it 1.37 each on average. These counts move charge from anions to cations, so they compare only between sites with like neighbours, and to about 0.03 electron. In our tests an imbalance of under 0.2 electron followed the gradient poorly. In a few test crystals an s electron was worth about −19 mm/s of shift, and a p electron +1."]}, "run_times": {"this_property": ["r²SCAN single point with electric field gradients, 2 runs (12 atoms): 18 s (288 k-points) and 30 s (9×9×9 k-mesh) on 16 vCPUs (AMD EPYC).", "r²SCAN single point (12 atoms, 288 k-points): 19 s on 16 vCPUs (AMD EPYC).", "Together these used 18 vCPU-minutes."]}}